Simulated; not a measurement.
{"formula": "La4InSbS9", "space_group": "P4_12_12", "property": "a calculation that gave no result", "of": "relaxed structure and ground state", "method": {"name": "vdW-DF2", "program": "VASP 6.6.1", "in_general": "The crystal is relaxed with density functional theory in VASP, a plane-wave PAW code, using vdW-DF2, a nonlocal van der Waals functional, with spin. DFT starts from a learned potential's guess (PET-MAD or PET-OMat) where that lies near the starting structure, and from the starting structure too where the guess goes far. A few collinear magnetic orders are tried wherever a moment survives, and the relaxation keeps the starting symmetry unless such an order lowers it. All this is at 0 K, for perfectly ordered crystals, without zero-point energy, spin–orbit coupling or a Hubbard U. VASP gives the energies, forces and stresses, and our own optimiser moves the atoms and the cell, with the stress corrected for the finite cutoff."}, "notes": ["Its times may leave out other runs that it had begun."], "structure": {"relaxed_in": null, "starting_structure": "a measured one from the Crystallography Open Database", "before_relaxation": {"space_group": "P4_12_12", "cell": {"a": 10.273, "c": 28.312}, "sites": [["La", "8b", 0.003, 0.2319, 0.1991], ["La", "8b", 0.0104, 0.3518, 0.0524], ["La", "8b", 0.0558, 0.729, 0.9082], ["La", "8b", 0.0597, 0.2759, 0.9116], ["In", "8b", 0.0129, 0.7966, 0.0472], ["Sb", "8b", 0.0072, 0.1386, 0.6942], ["S", "4a", 0.1834, 0.1834, 0], ["S", "4a", 0.8107, 0.8107, 0], ["S", "8b", 0.002, 0.6059, 0.0987], ["S", "8b", 0.0032, 0.4964, 0.7182], ["S", "8b", 0.0053, 0.986, 0.1022], ["S", "8b", 0.0075, 0.1763, 0.7883], ["S", "8b", 0.017, 0.8143, 0.8001], ["S", "8b", 0.1757, 0.7026, 0.6264], ["S", "8b", 0.1895, 0.2988, 0.1275], ["S", "8b", 0.194, 0.7945, 0.5035]]}}, "notes_on_the_results": {"notes": ["It was stopped before it finished."]}, "run_times": {"this_calculation": ["The learned potential PET-MAD, first guess at the structure, which DFT may not use (120 atoms): 14 s on 4 vCPUs (Intel Xeon).", "VASP, vdW-DF2 single point (120 atoms, 4 k-points, spin-polarised, light settings): 3.5 h on 32 vCPUs (AMD EPYC).", "The learned potential PET-OMat, finite-difference Hessian to precondition DFT's relaxation (120 atoms): 23 s on 4 vCPUs (Intel Xeon).", "VASP, vdW-DF2 relaxation, unfinished (120 atoms, 4 k-points): 10 h on 32 vCPUs (AMD EPYC).", "Together these used 434 vCPU-hours."]}}